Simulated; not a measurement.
{"formula": "CrPd5As", "space_group": "P4/mmm", "property": "plasma frequency and Fermi velocity", "method": {"name": "r²SCAN", "program": "The DFT code and BoltzTraP2 26.3.1", "known_error": "In our tests on 28 metals, its plasma frequencies missed the measured ones by 13% in the median and were mostly too high, most of all in the magnets Fe and FeSn, at 1.7 and 2.6 times the measured."}, "notes": ["BoltzTraP2 interpolated the bands from 1635 irreducible k-points. The sums over the Fermi surface are at 300 K, without spin–orbit coupling. The plasma frequency is Drude's, unscreened. All electrons are taken to have one mean free path λ, which isn't calculated. Correlations that make electrons heavier are left out.", "These are the figures of the magnetic order that is given, and can change much with that order.", "The remaining notes are on the crystal's structure and ground state.", "r²SCAN can give a metal moments that are too large, or that the real one lacks, and can choose the wrong order."], "values": {"plasma_frequency_eV": 3.45, "rms_fermi_velocity_1e5_m_per_s": 3.74, "resistivity_times_mean_free_path_1e-16_ohm_m2": 16.4, "lowest_plasma_frequency_eV": 3.37, "highest_plasma_frequency_eV": 3.49, "resistivity_times_mean_free_path_along_best_axis_1e-16_ohm_m2": 16.3, "resistivity_times_mean_free_path_along_worst_axis_1e-16_ohm_m2": 16.7}, "structure": {"cell": {"a": 3.954, "c": 6.969}, "sites": [["Cr", "1a", 0, 0, 0], ["Pd", "1c", 0.5, 0.5, 0], ["Pd", "4i", 0, 0.5, 0.282], ["As", "1d", 0.5, 0.5, 0.5]], "relaxed_in": "r²SCAN", "starting_structure": "a calculated one from the Open Quantum Materials Database"}, "ground_state": {"method": "r²SCAN", "program": "dft", "energy_above_hull_meV_per_atom": 0, "magnetic_order": "antiferromagnetic"}, "notes_on_the_results": {"notes": ["The plasma frequency is 3.49 eV in the ab plane and 3.37 along c, with a root mean square of 3.45. On their own k-mesh, these sums have 0.51 states per eV and atom at the Fermi level.", "The resistivity times λ is 16.3 × 10⁻¹⁶ Ω m² in the ab plane and 16.7 along c, with a harmonic mean of 16.4."]}, "run_times": {"this_property": ["r²SCAN single point with band energies, 14 runs (14 atoms, 392 k-points, spin-polarised): from 31 s (bands at 46 k-points) to 81 s (bands at 320 k-points) on 16 vCPUs (AMD EPYC), summing to 15 min.", "BoltzTraP2, band interpolation and Boltzmann transport, 5 runs (14 atoms, 20 bands): from 5 s (46 irreducible k-points) to 28 s (1,635 irreducible k-points) on 4 vCPUs (AMD EPYC), summing to 59 s.", "Together these used 3.9 vCPU-hours."]}}